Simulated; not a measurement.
{"title": "H₂O replacing Cl on (*Ge)₃GeCl, on Ge(111), with one Cl on each top Ge atom", "sort": "exchange of an end group", "process": "chemical etching, by neutral molecules or atoms in a vacuum, with no ions, light or solvent", "equation": "(*Ge)₃GeCl + H₂O(g) → (*Ge)₃Ge(OH) + HCl(g)", "notation": "A star marks an atom that is bound to the rest of the solid, a dot a dangling bond, and (g) one molecule or atom in the gas.", "surface": "Ge(111), with one Cl on each top Ge atom.", "molecules": ["H₂O, water"], "series": [{"series": "A molecule breaks one of a surface atom's bonds (the proton's relay: none; the surface: Ge(111), with one Cl on each top Ge atom; the site: 1; the bond: to Cl; the atom's end groups: Cl; the atom's bonds to the solid: 3)", "what_changes": "the etchant", "here": "H₂O"}, {"series": "A molecule breaks one of a surface atom's bonds (the etchant: H₂O; the surface: Ge(111), with one Cl on each top Ge atom; the site: 1; the bond: to Cl; the atom's end groups: Cl; the atom's bonds to the solid: 3)", "what_changes": "the proton's relay", "here": "none"}, {"series": "A molecule breaks one of a surface atom's bonds (the etchant: H₂O; the proton's relay: none; the atom's end groups: Cl; the atom's bonds to the solid: 3; the kind of bond: an end group's)", "what_changes": "the surface and its site", "here": "Ge(111), with one Cl on each top Ge atom; site 1; (*Ge)₃GeCl; bond to Cl"}, {"series": "A molecule breaks one of a surface atom's bonds (the etchant: H₂O; the proton's relay: none; the surface: Ge(111), with one X on each top Ge atom; the site: 1; the bond: to X; the atom's end groups: X; the atom's bonds to the solid: 3)", "what_changes": "the halogen X", "here": "Cl"}], "method": {"slab": "The slab was cut from the bulk crystal, with 3 bilayers and an H-capped back. The lowest bilayer and its H are held. For this record DFT relaxed all but the 27 held atoms of the slab's 72 (Ge₅₄H₉Cl₉), in a periodic cell of 12.00 by 12.00 Å at 120° (1.25 nm²) that is 25 Å high. The cell's sides and the held atoms' places were set beforehand, with our DFT code, another plane-wave PAW code.", "dft": "Plane-wave PAW DFT in VASP 6.6.1, with a cutoff of 500 eV, a 2×2 mesh of k-points shifted from Γ by 0.5 and 0.5 of a step, Gaussian smearing of 0.01 eV and a dipole correction. Each gas is one molecule in a box, at the same cutoff. The PAW datasets are VASP's Cl_h, Ge_GW, Ge_d, H_GW and O_GW_new, whose projectors are applied in real space on slabs. Of an element's two, the one with the d shell as valence is for its atoms in the bonds that the search named, those that leave, those bound to N, O or F before the step, and a gas's. Structures were converged on r²SCAN+rVV10's own forces, to 0.045 eV/Å unless a doubt says otherwise, by our optimiser, in which a learned potential only chooses the next point. Each energy is then a single point from a fresh start, with its total moment held at a whole number. Where a closed shell on a slab had orbitals that polarise easily, or a narrow gap, a start with opposed moments was tried too, and a triplet if that won, if the gap was narrow or, in r²SCAN+rVV10, if one atom had filled and empty levels close together. A molecule with a small gap was tried at other total moments. Other methods began from r²SCAN+rVV10's moments, and on a slab kept an open shell's total. The lowest state is given, and that search can miss a lower one. The values in HSE06-D3(BJ), rev-vdW-DF2 and RPBE are such single points on r²SCAN+rVV10's structures, and not those methods' own minima or saddles. RPBE has no dispersion term, so can put a state that dispersion binds, as it does a large adsorbed molecule, far too high. Short launches in RPBE start each run, seed its spins, and print the charges of r²SCAN+rVV10's orbitals, which they then hold still. Their energies and forces, of which VASP can warn, aren't used. HSE06's exact exchange is on VASP's coarser grid (PRECFOCK = Fast), which by an estimate puts about 1% of such cases off by 0.02 to 0.05 eV, or over 10% of a small value.", "search": "Paths were searched with the potential PET-MAD (PET-MAD-S 1.6, learned from r²SCAN without spin), with D3(BJ) added. From 1 choice of reacting atoms it relaxed 99 poses with the bonds half made, tried to climb from 5 of them to saddles, and drove the bonds from 10 other starts, and found 14 paths, repeats included. 4 of the lowest paths were then tried in DFT. The record gives one that runs downhill from the gas if there is one, and otherwise the lowest, preferring those without side reactions. Each saddle has a negative curvature in DFT, and was followed down on both sides. A lower path, or another reaction altogether, may exist. Any barrier between the gas and the path's start wasn't searched for in DFT. Beside those counts, a second search from 23 new starts, with another learned potential, offered DFT two further paths. The lowest product was also sought by a second search, from new starts.", "clusters": "A value “on a cluster” is the slab's in HSE06-D3(BJ), plus the named method's less HSE06-D3(BJ)'s on H11ClGe4O, which is cut from each structure around the reacting atoms, with H on its 9 cut bonds. A gas is its own cluster. Those runs are PySCF's, all-electron and scalar-relativistic (X2C), with density fitting and no counterpoise correction. The functionals are in x2c-TZVPPall with added diffuse functions, and the VV10 and rVV10 terms are evaluated on densities that were converged without them. CCSD(T) is on restricted Hartree–Fock orbitals in x2c-TZVPPall, with a frozen core, and without the empty natural orbitals that MP2 and HSE06 hardly fill. MP2 adds those orbitals and the step to x2c-QZVPPall with diffuse functions, without extrapolating. Whatever the cluster leaves out, such as most of a molecule's binding by dispersion, stays the hybrid's. As a test of the cut, the change from r²SCAN+rVV10 to HSE06-D3(BJ) in the barrier differs by 0.03 eV between cluster and slab, or 4% of that value. In six steps of deposition, ωB97M-V's values on a cluster lay a mean 0.07 eV (6%) from its values on the whole slab in our DFT code, mostly binding more, and 0.19 eV (25%) for one adsorption.", "zero_point_terms": "They are harmonic, from the vibrations of 8 atoms at and around the reacting bonds, with all the others held. DFT's are from central differences of 0.03 Å, which soften the turning of an X–H, so that a free H₂'s or HF's reads up to about 200i cm⁻¹. "}, "known_errors": ["Where 17 saddles from the same search were set against experiments, mostly for small molecules on silicon and metals, r²SCAN+rVV10's energy from the gas was off by 0.38 eV on average (70% of their mean size), and too low in 16. Against seven measured activation energies of eliminations from silanes, halodisilanes and germanes in the gas, r²SCAN+rVV10 with zero-point terms was off by 0.18 eV on average (8%), and missed our mark on the changes between like reactions (0.28 eV off, or about 100% of their mean size). On those molecules ωB97M-V (7%) and CCSD(T) (5%) met our marks. The highest step of one atom's removal didn't predict the measured activation energies of eight whole etches of Si and SiO₂, and missed our mark. Three of those, all by halogens or their atoms, had a stage for which no path to a stable product was found, and the other five were off by 0.8 eV on average (about 80%). These checks, and any counts of repeated searches, are from calculations in our DFT code, another code. The quickest 26 of 28 steps that were searched afresh in both codes had the same sort of outcome, though in one a search found only a part of the path. Their r²SCAN+rVV10 barriers and other energies differed by a mean 0.018 eV (under 2%), and by at most 0.05 eV but for two reaction energies (0.13 and 0.28 eV), whose searches probably found different products. The other 2 weren't compared.", "In a random 44 steps with a whole barrier, a harder search from another seed moved that by a mean 0.04 eV (3%), and lowered no highest saddle by over 0.05 eV, but in two it found only a barrier 0.3 or 0.5 eV (5 or 48%) higher. Of eight with a partial or stray path, it lowered one by 1.05 eV (75% of those barriers' mean). Of 11 with no barrier, it gave a saddle in one. ", "Energies are electronic ones, extrapolated to no smearing, with no zero-point, thermal or entropy terms and no spin–orbit coupling. They hold for this slab and coverage, and the slab's size wasn't varied for this case."], "reacting_bonds": {"mechanism_searched": "The reacting Ge atom gains OH, and the Cl atom from which it parts gains H.", "site_and_mechanism": "directly", "bonds_to_form": ["Ge46–O73", "Cl64–H74"], "bonds_to_break": ["O73–H74", "Ge46–Cl64"]}, "outcome": "One saddle was found on the path.", "values": [{"quantity": "barrier", "definition": "The energy of the saddle less that of the adsorbed complex. The path itself starts 0.20 eV above the latter, and no barrier between those two was calculated.", "eV": {"r²SCAN+rVV10": 0.84, "CCSD(T) on a cluster": 1.08, "HSE06-D3(BJ)": 0.99, "rev-vdW-DF2": 0.78, "RPBE": 1.36, "ωB97M-V on a cluster": 1.0}, "agreement": "The slab's 3 methods with dispersion span 0.21 eV, or 25% of r²SCAN+rVV10's value.", "zero_point_term_to_add_eV": {"r²SCAN+rVV10": -0.05}}, {"quantity": "saddle's energy from the gas", "definition": "The energy of the saddle less that of the reactants apart. It's negative where the saddle lies below the gas's level.", "eV": {"r²SCAN+rVV10": 0.7, "CCSD(T) on a cluster": 0.98, "HSE06-D3(BJ)": 0.87, "rev-vdW-DF2": 0.67, "RPBE": 1.41, "ωB97M-V on a cluster": 0.9}, "agreement": "The slab's 3 methods with dispersion agree on the sign, and span 0.20 eV, or 29% of r²SCAN+rVV10's value. RPBE, without dispersion, has the same sign as r²SCAN+rVV10.", "zero_point_term_to_add_eV": {"r²SCAN+rVV10": -0.03}}, {"quantity": "reverse barrier", "definition": "The energy of the saddle less that of the path's end.", "eV": {"r²SCAN+rVV10": 0.46, "CCSD(T) on a cluster": 0.68, "HSE06-D3(BJ)": 0.54, "rev-vdW-DF2": 0.4, "RPBE": 1.04, "ωB97M-V on a cluster": 0.58}, "agreement": "The slab's 3 methods with dispersion span 0.14 eV, or 30% of r²SCAN+rVV10's value.", "zero_point_term_to_add_eV": {"r²SCAN+rVV10": 0.0}}, {"quantity": "largest rise", "definition": "Each method's own largest rise from one state to a later one, between the reactants and the products, among the states that it calculated. In r²SCAN+rVV10 it's from the adsorbed complex to the saddle.", "eV": {"r²SCAN+rVV10": 0.84, "CCSD(T) on a cluster": 1.08, "HSE06-D3(BJ)": 0.99, "rev-vdW-DF2": 0.78, "RPBE": 1.41, "ωB97M-V on a cluster": 1.0}, "agreement": "The slab's 3 methods with dispersion span 0.21 eV, or 25% of r²SCAN+rVV10's value.", "zero_point_term_to_add_eV": {"r²SCAN+rVV10": -0.05}}, {"quantity": "adsorption energy", "definition": "The energy of the adsorbed complex less that of the reactants apart. It's negative where the gas binds, before it reacts. Only places near the reacting sites were searched.", "eV": {"r²SCAN+rVV10": -0.14, "CCSD(T) on a cluster": -0.11, "HSE06-D3(BJ)": -0.12, "rev-vdW-DF2": -0.11, "RPBE": 0.05, "ωB97M-V on a cluster": -0.11}, "agreement": "The slab's 3 methods with dispersion agree on the sign, and span 0.03 eV, or 21% of r²SCAN+rVV10's value. RPBE, without dispersion, has the opposite sign to r²SCAN+rVV10.", "zero_point_term_to_add_eV": {"r²SCAN+rVV10": 0.03}}, {"quantity": "reaction energy", "definition": "The energy of the products apart less that of the reactants apart. It's negative where the step releases energy. The surface after was relaxed from this path's end, and may not be in its lowest form.", "eV": {"r²SCAN+rVV10": 0.52, "CCSD(T) on a cluster": 0.54, "HSE06-D3(BJ)": 0.62, "rev-vdW-DF2": 0.52, "RPBE": 0.4, "ωB97M-V on a cluster": 0.57}, "agreement": "The slab's 3 methods with dispersion agree on the sign, and span 0.10 eV, or 19% of r²SCAN+rVV10's value. RPBE, without dispersion, has the same sign as r²SCAN+rVV10.", "zero_point_term_to_add_eV": {"r²SCAN+rVV10": -0.07}}, {"quantity": "reaction energy before anything leaves", "definition": "The energy of the path's end less that of the reactants apart.", "eV": {"r²SCAN+rVV10": 0.25, "CCSD(T) on a cluster": 0.3, "HSE06-D3(BJ)": 0.34, "rev-vdW-DF2": 0.27, "RPBE": 0.38, "ωB97M-V on a cluster": 0.32}, "agreement": "The slab's 3 methods with dispersion agree on the sign, and span 0.09 eV, or 36% of r²SCAN+rVV10's value. RPBE, without dispersion, has the same sign as r²SCAN+rVV10.", "zero_point_term_to_add_eV": {"r²SCAN+rVV10": -0.02}}, {"quantity": "desorption energy of what leaves", "definition": "The energy of the products apart less that of the path's end. It includes the surface's relaxation afterwards, and no barrier to it was searched for.", "eV": {"r²SCAN+rVV10": 0.27, "CCSD(T) on a cluster": 0.24, "HSE06-D3(BJ)": 0.28, "rev-vdW-DF2": 0.26, "RPBE": 0.03, "ωB97M-V on a cluster": 0.25}, "agreement": "The slab's 3 methods with dispersion agree on the sign, and span 0.02 eV, or 7% of r²SCAN+rVV10's value.", "zero_point_term_to_add_eV": {"r²SCAN+rVV10": -0.05}}], "rate_constants": {"about": "log₁₀ of rates in s⁻¹ over one saddle at one site, by harmonic transition-state theory. Each takes its method's energies, and r²SCAN+rVV10's quantum vibrations of the atoms that the zero-point terms cover, with those under 50 cm⁻¹ raised to that. The spread is that of the methods with dispersion. It isn't the whole error, since tunnelling, other paths, anharmonic motion and the other atoms' entropy are left out. None is given where a barrier is too low for the theory, or from a molecule that the method binds by under 3kT. They haven't been checked against measurements, and aren't rates of growth or etching.", "tables": [{"of": "From the gas over the saddle. It's for a free site and an ideal gas at 1 Torr, and holds while adsorbed molecules mostly desorb again. None is given where they would mostly fill the site.", "rates": [{"celsius": 25, "log10_per_second": {"r²SCAN+rVV10": -9.4, "CCSD(T) on a cluster": -14.1, "HSE06-D3(BJ)": -12.3, "rev-vdW-DF2": -8.8, "RPBE": -21.4, "ωB97M-V on a cluster": -12.7}, "spread_in_decades": 5.3}, {"celsius": 250, "log10_per_second": {"r²SCAN+rVV10": -4.8, "CCSD(T) on a cluster": -7.4, "HSE06-D3(BJ)": -6.4, "rev-vdW-DF2": -4.4, "RPBE": -11.6, "ωB97M-V on a cluster": -6.7}, "spread_in_decades": 3.0}, {"celsius": 600, "log10_per_second": {"r²SCAN+rVV10": -2.2, "CCSD(T) on a cluster": -3.8, "HSE06-D3(BJ)": -3.2, "rev-vdW-DF2": -2.0, "RPBE": -6.3, "ωB97M-V on a cluster": -3.3}, "spread_in_decades": 1.8}]}, {"of": "From the adsorbed complex over the saddle. The molecule can desorb instead, so this doesn't rank gases by how readily they react.", "rates": [{"celsius": 25, "log10_per_second": {"r²SCAN+rVV10": -3.4, "CCSD(T) on a cluster": -7.5, "HSE06-D3(BJ)": -5.9, "rev-vdW-DF2": -2.3, "RPBE": null, "ωB97M-V on a cluster": -6.1}, "spread_in_decades": 5.2}]}, {"of": "Backwards from the path's end over the saddle. The molecule can desorb instead, so this doesn't rank gases by how readily they react.", "rates": [{"celsius": 25, "log10_per_second": {"r²SCAN+rVV10": 3.6, "CCSD(T) on a cluster": -0.2, "HSE06-D3(BJ)": 2.2, "rev-vdW-DF2": 4.5, "RPBE": null, "ωB97M-V on a cluster": 1.4}, "spread_in_decades": 4.7}, {"celsius": 250, "log10_per_second": {"r²SCAN+rVV10": 6.6, "CCSD(T) on a cluster": 4.4, "HSE06-D3(BJ)": 5.8, "rev-vdW-DF2": 7.1, "RPBE": null, "ωB97M-V on a cluster": 5.3}, "spread_in_decades": 2.7}, {"celsius": 600, "log10_per_second": {"r²SCAN+rVV10": null, "CCSD(T) on a cluster": null, "HSE06-D3(BJ)": 7.6, "rev-vdW-DF2": null, "RPBE": null, "ωB97M-V on a cluster": null}}]}]}, "notes": ["A separate search over sites and conformers found no product of this equation alone that lies more than 0.05 eV below this path's."], "states": {"about": "All of these are r²SCAN+rVV10's, unless a key names another method. An atom's number is its place in the cell, and a bonded neighbour is any atom within about 1.3 times the sum of the covalent radii, which at a saddle can be a mere contact. Energies count from the surface before the step, with any arriving gas far away. An imaginary wavenumber is from DFT's curvature along a direction that the optimiser's model gave, so its size is roughly a lower limit. Stiff vibrations are the harmonic ones above 1300 cm⁻¹, of the atoms around the reacting bonds alone. A slab's gap and edges are those of the whole thin slab at its k-points, surface states and underside included, so they aren't the material's own. Those points omit Γ, so they can overstate even the slab's gap, and serve only to compare states. Where a molecule has no bound empty level, its LUMO is a state of its box. The dipole is the whole cell's, and is positive where its positive end is on top. Bader's charges are left out where their basins were doubtful, and on a slab with covalent bonds between like atoms, where their signs can mislead. Hirshfeld's are on another scale, and are usually several times smaller. ", "in_order": [{"state": "the surface before the step", "is": "a minimum", "lengths_Å": {"Ge46–Cl64": 2.15}, "bonded_neighbours_Å": {"Ge46": "Cl64 2.15, Ge39 2.44, Ge40 2.44, Ge37 2.44", "Cl64": "Ge46 2.15"}, "hirshfeld_charges_e": {"Ge46": 0.11, "Cl64": -0.1}, "gap_eV": {"r²SCAN+rVV10": 1.37, "HSE06-D3(BJ)": 1.72}, "band_edges_from_the_vacuum_eV": {"r²SCAN+rVV10": {"highest_filled": -6.28, "lowest_empty": -4.91}, "HSE06-D3(BJ)": {"highest_filled": -6.54, "lowest_empty": -4.81}}, "dipole_e_Å": -1.17}, {"state": "the arriving gas", "is": "a molecule of H₂O", "lengths_Å": {"O73–H74": 0.96}, "stiff_vibrations_per_cm": [1629, 3778, 3882], "bonded_neighbours_Å": {"O73": "H74 0.96, H75 0.96", "H74": "O73 0.96"}, "hirshfeld_charges_e": {"O73": -0.31, "H74": 0.15}, "homo_lumo_gap_eV": {"r²SCAN+rVV10": 7.19, "HSE06-D3(BJ)": 7.95}}, {"state": "the adsorbed complex", "is": "a minimum off the path, the lowest that was found with the gas whole, which may lie at another site", "energy_eV": -0.14, "lengths_Å": {"O73–H74": 0.96, "H74–Cl64": 2.73, "H74–Cl72": 2.89}, "stiff_vibrations_per_cm": [1628, 3763, 3861], "bonded_neighbours_Å": {"Cl64": "Ge46 2.16", "Cl72": "Ge54 2.16", "O73": "H75 0.96, H74 0.96", "H74": "O73 0.96"}, "hirshfeld_charges_e": {"Cl64": -0.08, "Cl72": -0.09, "O73": -0.32, "H74": 0.1}, "gap_eV": {"r²SCAN+rVV10": 1.37, "HSE06-D3(BJ)": 1.72}, "dipole_e_Å": -1.49}, {"state": "the path's start", "is": "a minimum", "energy_eV": 0.06, "lengths_Å": {"Ge46–O73": 2.86, "Cl64–H74": 2.5, "O73–H74": 0.97, "Ge46–Cl64": 2.18}}, {"state": "the saddle", "is": "a saddle", "energy_eV": 0.7, "lengths_Å": {"Ge46–O73": 1.88, "Cl64–H74": 1.54, "O73–H74": 1.18, "Ge46–Cl64": 3.19}, "angles_deg": {"H74–O73–Ge46": 100, "Cl64–Ge46–O73": 57, "O73–H74–Cl64": 157, "Ge46–Cl64–H74": 46}, "stiff_vibrations_per_cm": [1456, 3459], "bonded_neighbours_Å": {"Ge46": "O73 1.88, Ge39 2.41, Ge40 2.44, Ge37 2.45", "Cl64": "H74 1.54", "O73": "H75 0.98, H74 1.18, Ge46 1.88", "H74": "O73 1.18, Cl64 1.54"}, "hirshfeld_charges_e": {"Ge46": 0.17, "Cl64": -0.22, "O73": -0.19, "H74": 0.07}, "gap_eV": {"r²SCAN+rVV10": 1.37, "HSE06-D3(BJ)": 1.73}, "dipole_e_Å": -1.19}, {"state": "the path's end", "is": "a minimum", "energy_eV": 0.25, "lengths_Å": {"Ge46–O73": 1.79, "Cl64–H74": 1.29, "O73–H74": 1.9, "Ge46–Cl64": 4.82}, "stiff_vibrations_per_cm": [2735, 3705], "bonded_neighbours_Å": {"Ge46": "O73 1.79, Ge39 2.44, Ge40 2.44, Ge37 2.44", "Cl64": "H74 1.29", "O73": "H75 0.97, Ge46 1.79", "H74": "Cl64 1.29"}, "hirshfeld_charges_e": {"Ge46": 0.18, "Cl64": -0.15, "O73": -0.27, "H74": 0.06}, "gap_eV": {"r²SCAN+rVV10": 1.38, "HSE06-D3(BJ)": 1.73}, "dipole_e_Å": -1.4}, {"state": "the surface after the step", "is": "a minimum", "lengths_Å": {"Ge46–O73": 1.78}, "stiff_vibrations_per_cm": [3734], "bonded_neighbours_Å": {"Ge46": "O73 1.78, Ge39 2.44, Ge40 2.44, Ge37 2.45", "O73": "H75 0.97, Ge46 1.78"}, "hirshfeld_charges_e": {"Ge46": 0.18, "O73": -0.29}, "gap_eV": {"r²SCAN+rVV10": 1.38, "HSE06-D3(BJ)": 1.73}, "band_edges_from_the_vacuum_eV": {"r²SCAN+rVV10": {"highest_filled": -6.22, "lowest_empty": -4.84}, "HSE06-D3(BJ)": {"highest_filled": -6.47, "lowest_empty": -4.74}}, "dipole_e_Å": -1.13}, {"state": "the leaving gas", "is": "a molecule of HCl", "lengths_Å": {"Cl64–H74": 1.28}, "stiff_vibrations_per_cm": [2975], "bonded_neighbours_Å": {"Cl64": "H74 1.28", "H74": "Cl64 1.28"}, "hirshfeld_charges_e": {"Cl64": -0.11, "H74": 0.11}, "homo_lumo_gap_eV": {"r²SCAN+rVV10": 7.79, "HSE06-D3(BJ)": 8.3}}]}, "structures": {"about": "Positions in Å of the reacting groups and the atoms that hold them, with the vacuum along +z. The minima and saddles are r²SCAN+rVV10's. The slab is periodic in its plane, so two bonded atoms may be printed a cell apart.", "the path's start": "Ge37 2.00 8.06 14.13; Ge39 4.00 4.61 14.14; Ge40 6.00 8.07 14.01; Ge46 4.04 6.94 14.88; Cl64 4.51 7.29 16.98; O73 1.98 5.88 16.56; H74 2.11 6.60 17.19; H75 1.89 5.08 17.10", "the saddle": "Ge37 2.01 8.08 14.16; Ge39 4.01 4.54 13.92; Ge40 5.99 8.08 14.20; Ge46 4.00 6.79 14.78; Cl64 4.06 8.87 17.20; O73 4.07 6.27 16.58; H74 4.01 7.33 17.10; H75 3.43 5.59 16.85", "the path's end": "Ge37 2.01 8.07 14.06; Ge39 4.01 4.61 14.02; Ge40 5.99 8.07 14.10; Ge46 4.00 6.89 14.87; Cl64 4.28 8.28 19.48; O73 4.04 6.86 16.66; H74 4.28 7.89 18.24; H75 3.53 6.12 17.03"}, "run_times": ["search for the step's paths with the learned potential PET-MAD and D3(BJ) (75 atoms): 1,497 s on 16 vCPUs (AMD EPYC).", "starts for a second search with the learned potential PET-MAD and D3(BJ) (75 atoms): 205 s on 8 vCPUs (AMD EPYC).", "searches for saddles and their ends with a learned potential, and not DFT (75 atoms): 49 s on one shared H100.", "single points on a second search's paths with the learned potential PET-MAD and D3(BJ) (75 atoms): 82 s on 4 vCPUs (AMD EPYC).", "search for the lowest product with the learned potential PET-MAD and D3(BJ) (75 atoms): 95 s on 16 vCPUs (AMD EPYC).", "first guesses at the step's saddles with the learned potential PET-MAD and D3(BJ) (75 atoms): 207 s on 16 vCPUs (AMD EPYC).", "relaxations with a learned potential, and not DFT (73 atoms): 9 s on one shared H100.", "checks of the proposed structures with the learned potential PET-MAD and D3(BJ) (75 atoms): 25 s on 8 vCPUs (AMD EPYC).", "single points of a molecule or a capped cluster in HSE06-D3(BJ), ωB97M-V, r²SCAN+rVV10, in a triple-zeta basis, in PySCF, 7 runs (2 to 17 atoms): 9 to 165 s each on 8 vCPUs (AMD EPYC).", "CCSD(T) of a molecule or a capped cluster in a triple-zeta basis, with MP2 in a quadruple-zeta one, in PySCF, 5 runs (14 to 17 atoms): 630 to 1,682 s each on 16 vCPUs (AMD EPYC).", "CCSD(T) of a molecule or a capped cluster in a triple-zeta basis, with MP2 in a quadruple-zeta one, in PySCF, 2 runs (2 to 3 atoms): 6 s each on 8 vCPUs (AMD EPYC)."]}